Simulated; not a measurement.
{"formula": "AgIn3P2Te2", "space_group": "P-4m2", "property": "point defect", "of": {"defect": "P vacancy"}, "method": {"name": "DD-RSH-CAM supercell at one k-point, with the atoms held where r²SCAN+rVV10 left them after a search in PBEsol, and corrected for its size", "program": "VASP 6.6.1, with our DFT code for the band gap and the permittivities, and pydefect 0.10.1 for the correction", "known_error": "Seven anion vacancies' levels were 0.2 eV from measured ones on average."}, "notes": ["Those differ slightly, which adds to the error of any difference between the runs, and can by itself fail a check.", "The remaining notes are on the crystal's structure and ground state.", "The ground state's two gaps alone don't show whether spin–orbit coupling has inverted the bands.", "r²SCAN+rVV10 puts Cu's and Ag's filled d levels too high, so such a compound's gap is typically 0.6 to 1.1 eV too narrow, and can close.", "With spin–orbit coupling a gap in r²SCAN+rVV10 is usually too narrow, unless the bands are inverted, so it needn't be nearer the real one than the gap without."], "caution": "Some of these results are doubtful; see the notes after them.", "structure": {"cell": {"a": 4.301, "c": 12.629}, "sites": [["Ag", "1a", 0, 0, 0], ["In", "1d", 0, 0, 0.5], ["In", "2f", 0.5, 0.5, 0.2755], ["P", "2g", 0, 0.5, 0.3877], ["Te", "2g", 0, 0.5, 0.8642]], "relaxed_in": "r²SCAN+rVV10", "starting_structure": "a calculated one, made by putting other elements into a structure from the Materials Project or the Crystallography Open Database and relaxing it with the learned potential PET-OMat"}, "values": {"host_band_gap_eV": 0.84, "stable_charges": null, "transition_levels": [{"charges": "+1/0", "above_valence_band_eV": null, "below_conduction_band_eV": null}]}, "ground_state": {"method": "r²SCAN+rVV10", "program": "our DFT code", "energy_above_hull_meV_per_atom": 25, "magnetic_order": "none"}, "notes_on_the_results": {"notes": ["Charges from +3 to +1 were calculated, in a supercell of 48 atoms whose images lie 9.6 Å apart. There, at one mean-value k-point, away from Γ, VASP relaxed six defect structures with PBEsol, and then, with r²SCAN+rVV10, the best at each charge that the defect held. A relaxation stops, often at its first step in the second functional, once it is predicted to gain under 4 meV more in the first or 8 meV in the second, and that gain is counted. One that runs out of steps may have up to 50 meV left. The size correction (after Kumagai and Oba) uses a static permittivity of 11.1 to 11.6 by axis, from our DFT code's perturbation theory with r²SCAN. That functional gives this crystal a direct gap of only 0.35 eV, so the permittivity is a rough one, from a coarse k-mesh that avoids the points of high symmetry.", "VASP then ran DD-RSH-CAM on one of the defect's structures and on the perfect cell, with the atoms held. Those are the states that were stable in r²SCAN or might become so, and the hybrid hasn't tested any other charge. The valence-band top is the perfect cell's highest level, moved by r²SCAN's step from its k-point to the true top, and the gap of 0.8 eV is DD-RSH-CAM's by our DFT code. These values leave out spin–orbit coupling, which narrows the ground state's gap by 0.12 eV. DD-RSH-CAM's share of exact exchange falls from 100% at short range to 10% at long range, which is the inverse of the crystal's electronic permittivity, and is half way between at 0.4 Å.", "The study in r²SCAN has these doubts. A separate search, for the crystal's doping limits, found this defect lower, with a formation energy at the valence-band top of 3.21 eV at a charge of −1 and 3.86 eV at −2. So which charges are stable isn't settled, nor is any level or energy that this undercuts. With the Fermi level at the conduction-band bottom, Te on P's site and a distant vacancy of Te together cost 0.8 eV less, so there this vacancy may turn into such a pair. The hybrid ran only on its structures, so a level beside a charge of +1, 0, −1 and −2 isn't settled here either.", "As the Fermi level rises through the gap, the defect's charge seems to go from +1 to 0. (+1/0) is shallow: no supercell had that charge, and a hydrogen-like model with a calculated band mass of 0.084 free-electron masses binds it by under 0.01 eV. No negative state was found to be stable in the gap.", "Counting from the valence-band top, the study from r²SCAN+rVV10's energies, in HSE06's gap of 0.7 eV, has (+1/0) shallow, under 0.01 eV from the conduction-band bottom by a hydrogen-like model. Not all of that study's levels are settled.", "At a charge of +1, its 4 nearest In (at first 2.58 Å away) move by up to 0.9 Å outwards and 0.6 Å inwards.", "No run was made at a charge of 0, so a deeper state there isn't ruled out. No run was made at a negative charge, since the search stops where PBEsol shows no level of the defect's own for more electrons, so such a state isn't ruled out."]}, "run_times": {"this_property": ["Our DFT code, r²SCAN DFPT permittivity and Born charges with their ground state (8 atoms, 144 k-points, 1,125-point k-mesh for the density and further k-points of its own for the field's response): 57 s on 16 vCPUs (AMD EPYC).", "Our DFT code, RPA@r²SCAN dielectric matrix at one q-point with its ground state (8 atoms, 4 k-points, 975 empty bands, 150 eV screening cutoff): 25 s on 16 vCPUs (Intel Xeon).", "Our DFT code, DD-RSH-CAM single point, 2 runs (8 atoms, 147 k-points): 62 to 99 s each on 16 vCPUs (Intel Xeon).", "Our DFT code, DD-RSH-CAM's screened stand-in single point with band energies (8 atoms, 147 k-points, bands at 4 k-points): 2.5 min on 16 vCPUs (Intel Xeon).", "Our DFT code, r²SCAN single point, 2 runs (8 atoms): 6 s (36 k-points) and 9 s (144 k-points) on 4 vCPUs (AMD EPYC 9R45).", "Our DFT code, r²SCAN single point with band energies, 4 runs (8 atoms): from 10 s (100 k-points, bands at 3 k-points) to 29 s (100 k-points, bands at 78 k-points) on 4 vCPUs (Intel Xeon), summing to 65 s.", "Our DFT code, HSE06 single point with band energies (8 atoms, 147 k-points, bands at 4 k-points): 2.3 min on 16 vCPUs (AMD EPYC).", "Our DFT code, HSE06 single point (8 atoms, 147 k-points): 84 s on 16 vCPUs (Intel Xeon).", "Our DFT code, r²SCAN DFPT permittivity and Born charges with their ground state (8 atoms, 36 k-points): 3.2 min on 4 vCPUs (Intel Xeon 6975P-C).", "Our DFT code, r²SCAN DFPT Γ-point phonons with their ground state (8 atoms, 36 k-points): 26 min on 4 vCPUs (Intel Xeon Platinum 8375C).", "pydefect, finite-size charge corrections, 8 runs: 2 to 3 s each on 4 vCPUs, summing to 17 s.", "Its runs, timed or not, include those on the perfect crystal, and the semilocal search for the defect's structures."]}}